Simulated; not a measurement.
{"material": "amorphous SiO₂/largely crystalline HfO₂ with an oxide layer of 75% Dy and 25% Rb", "family": "dipole layers between amorphous silica and largely crystalline hafnia", "design": {"dopant": "Rb", "codopant": "Dy", "share": 75}, "added_cations_1e14_per_cm2": {"Dy": 5.44, "Rb": 1.81}, "method": "Learned potentials made this structure. NEP89 quenched the two films, and PET-MAD relaxed them, and then, with every mass set to 25 u, melted the middle of the stack at 5000 K, held it at 3200 K for 4.5 ps, cooled it to 1400 K in 9 ps and then to 100 K, and relaxed it. r²SCAN in our DFT code at 500 eV (PAW, Γ point, dipole correction) then relaxed it for up to 12 steps, towards 0.12 eV/Å. Atoms tagged 0 stayed where the potentials put them, and those tagged 2 moved as one body. The undoped stacks' and crystalline oxides' values were calculated beforehand in our DFT code, with the same PAW files. A threshold shift is the vacuum step of a blank, which is the same stack with a layer of HfO₂, less this stack's. The learned potential is poor for open 4f shells, so it melted Y in place of Dy, and only the DFT relaxation tells the two apart. There Dy is trivalent, with its 4f electrons held in the core, so their levels are left out of the gap.", "check_against_measurements": "This method missed its check: for six elements, differences between mean shifts were 0.32 V off, where 0.25 was allowed and predicting no change gives 0.44. That supports a large change's direction, and not its size. The other quantities are unchecked. Measured with Dy alone, in other stacks: about −0.25 V from a 1 nm cap, of which an unknown share reached the interface (Van Elshocht et al., Journal of Vacuum Science and Technology B 27, 209, 2009). No measured shift was compared for Rb.", "limits": "There is no silicon channel, gate metal or fixed charge, and the layer was put at the interface by hand. The potentials have no explicit long-range electrostatics. PET-MAD's energies favour large dipoles more than r²SCAN's do, so it probably exaggerates differences between layers. The slab's free faces can set its gap. The melt's height is fixed by an assumed volume for each oxide, which the added thickness mostly repeats.", "note": "This is one small glass. Its step scatters from glass to glass by 0.6 to 1.2 V, depending on the layer, so only the mean of many is a prediction. A state's shares are as our DFT code divides it among the atoms, and another division would give other shares.", "caution": "Some of these results are doubtful; see the notes after them.", "zero_of_the_shifts": "The blank only adds HfO₂ to HfO₂, which should shift nothing, yet its vacuum step lies 0.26 ± 0.05 V from that of the stack with no layer, for an unknown cause. So the zero of these shifts is unsure by about that much, and those from the blank were mostly more negative than the measured ones.", "threshold_shift_of_all_cells_V": {"mean": -0.789, "standard_error": 0.092, "cells": 127, "mean_from_the_stack_with_no_layer": -0.521}, "r2SCAN": {"vacuum_step_hafnia_less_silica_eV": -1.055, "slab_gap_eV": 3.917, "highest_filled_state_shares": {"Si": 0.0, "O": 0.94, "Hf": 0.01, "Rb": 0.01, "Dy": 0.03}, "lowest_empty_state_shares": {"Si": 0.0, "O": 0.39, "Hf": 0.61, "Rb": 0.0, "Dy": 0.0}, "threshold_shift_V": 0.203, "largest_force_left_eV_per_angstrom": 0.085, "dopants": {"Dy": {"effective_coordination_number": 5.38, "oxygen_bond_angstrom": 2.256, "share_of_its_oxygens_on_Si": 0.23, "share_of_its_oxygens_on_Hf": 0.69}, "Rb": {"effective_coordination_number": 5.68, "oxygen_bond_angstrom": 2.986, "share_of_its_oxygens_on_Si": 0.43, "share_of_its_oxygens_on_Hf": 0.43}}, "Si_O_Si_bridges": 46, "oxygens_on_one_Si": 4, "O_O_bonds": 0}, "structure_from_the_learned_potentials": {"cell_angstrom": [10.5, 10.5, 29.0], "elements": "Si O Si O O O O O O Si O O O O Si Si O Si O Si O O O O Si O Si Si O O Si O O Si Si Si O O O Si O Si O O O Si Si Si Si O O O O O O O O O O O Si Si O O Si O O Si O O O O O O O Hf Hf O O Hf O O O Hf O O Hf O Hf O O Hf O Hf O O Hf Hf O O Hf O O Hf O O O O Hf Hf Hf O O O O O Hf O Hf O O O O O O O O Hf Hf O O O Hf Hf Hf O O O O O O Hf Hf O O Rb O O Dy Dy O Dy O Rb O O O Dy Dy O O Dy", "tags": "000101000011010100011110011110011111011001010010000110010001110111100011112121111121212121212111112212112121222211122122222112111221221212221222111111111111111111", "positions_angstrom": [[9.522, 5.212, 6.252], [1.116, 10.161, 7.463], [8.882, 2.516, 6.246], [1.419, 10.002, 11.467], [2.77, 6.05, 5.42], [8.18, 3.06, 12.167], [8.828, 3.955, 5.468], [6.67, 3.954, 8.818], [2.35, 8.626, 5.538], [1.227, 9.735, 5.873], [0.457, 7.578, 12.323], [9.199, 5.464, 12.362], [7.623, 1.512, 5.978], [4.709, 8.246, 9.942], [9.323, 7.994, 6.192], [3.365, 4.446, 8.982], [2.025, 3.406, 5.157], [4.542, 7.228, 8.703], [2.175, 1.933, 7.208], [2.604, 0.486, 10.942], [8.29, 0.987, 10.547], [0.728, 1.862, 9.333], [2.324, 2.03, 11.333], [5.944, 7.46, 7.884], [6.15, 8.318, 6.504], [3.962, 0.079, 11.667], [9.43, 7.061, 11.95], [10.216, 8.04, 9.282], [2.807, 0.338, 9.34], [8.635, 5.38, 7.62], [1.447, 2.0, 5.751], [7.14, 9.172, 10.183], [6.078, 2.233, 10.78], [6.071, 8.16, 10.875], [9.252, 4.071, 11.54], [1.264, 2.918, 10.473], [1.71, 0.561, 5.03], [4.236, 3.127, 9.286], [5.572, 8.761, 12.365], [3.375, 7.465, 5.988], [9.518, 6.581, 5.41], [7.367, 1.728, 11.675], [7.717, 8.217, 6.084], [4.207, 5.768, 9.353], [3.365, 7.484, 7.614], [2.111, 4.739, 6.134], [1.538, 8.365, 11.414], [8.258, 4.146, 8.595], [6.875, 0.624, 7.145], [3.033, 4.495, 7.429], [9.944, 7.774, 7.698], [6.927, 0.963, 12.983], [0.224, 3.412, 11.584], [5.924, 9.937, 6.597], [8.842, 2.826, 7.843], [9.748, 9.543, 9.658], [4.935, 7.755, 5.533], [0.576, 4.932, 6.632], [10.242, 9.147, 5.504], [1.266, 7.925, 9.85], [8.269, 10.174, 9.605], [5.775, 2.676, 9.252], [5.98, 1.523, 8.137], [9.359, 7.102, 10.306], [4.029, 9.253, 12.62], [8.992, 4.332, 9.985], [6.494, 6.672, 11.199], [1.67, 0.915, 8.36], [10.326, 1.927, 5.874], [8.086, 10.448, 7.99], [2.01, 4.228, 9.861], [2.981, 8.098, 12.122], [10.408, 6.237, 18.266], [7.005, 9.131, 18.658], [1.44, 4.665, 23.965], [1.276, 10.259, 18.53], [8.445, 6.11, 22.435], [4.723, 8.811, 19.8], [3.049, 6.293, 18.252], [10.272, 7.565, 19.741], [8.509, 3.726, 19.544], [1.437, 1.08, 20.251], [6.688, 2.275, 21.959], [10.189, 2.502, 19.82], [1.433, 2.222, 23.903], [0.054, 3.744, 17.977], [3.188, 3.518, 23.542], [1.446, 6.278, 20.343], [6.69, 3.524, 23.546], [3.291, 0.798, 18.313], [4.943, 9.916, 23.962], [3.244, 2.342, 19.782], [10.186, 7.517, 21.944], [3.236, 7.468, 19.864], [8.51, 1.21, 20.273], [1.675, 8.716, 19.743], [10.418, 2.485, 16.318], [5.203, 10.37, 18.588], [6.693, 10.244, 22.149], [8.445, 9.922, 23.96], [6.852, 2.544, 19.822], [3.193, 4.988, 22.15], [1.68, 9.788, 16.721], [6.513, 7.585, 19.851], [10.189, 10.244, 22.138], [6.839, 4.077, 17.456], [3.187, 2.267, 21.954], [1.445, 3.592, 20.185], [4.943, 0.859, 22.44], [10.192, 8.771, 23.528], [1.44, 0.856, 22.427], [10.181, 2.271, 21.948], [9.187, 4.089, 15.871], [3.027, 3.629, 18.164], [8.397, 6.784, 20.169], [8.441, 2.229, 23.911], [4.943, 6.107, 22.438], [5.974, 7.712, 14.875], [3.194, 8.77, 23.532], [6.703, 7.523, 21.953], [3.196, 7.516, 21.949], [3.194, 10.24, 22.141], [4.937, 4.668, 23.97], [6.03, 6.731, 18.133], [4.946, 1.067, 20.342], [1.442, 7.474, 23.898], [6.617, 1.32, 18.256], [1.541, 4.953, 18.716], [8.708, 4.997, 17.564], [8.452, 7.479, 23.91], [6.692, 4.995, 22.156], [8.235, 6.65, 16.604], [8.44, 0.863, 22.433], [1.442, 6.102, 22.431], [6.722, 7.944, 16.638], [4.935, 2.225, 23.916], [10.398, 1.29, 18.108], [4.948, 7.475, 23.908], [8.442, 4.673, 23.967], [10.191, 4.989, 22.146], [4.924, 6.259, 20.354], [6.698, 8.772, 23.538], [10.188, 3.519, 23.538], [1.443, 9.916, 23.953], [6.289, 4.482, 14.191], [4.232, 2.995, 13.069], [8.768, 1.488, 15.954], [3.897, 9.779, 14.117], [6.776, 6.379, 13.372], [8.453, 0.124, 17.734], [7.805, 9.486, 16.006], [7.016, 2.972, 15.46], [5.059, 3.504, 19.826], [10.364, 8.072, 15.308], [1.605, 2.032, 15.477], [9.942, 9.19, 18.649], [5.305, 1.534, 15.362], [3.246, 0.58, 15.884], [6.194, 10.137, 14.556], [5.061, 9.599, 16.775], [8.45, 7.809, 12.936], [4.889, 4.896, 18.214]]}, "structure_after_r2SCAN": {"cell_angstrom": [10.5, 10.5, 29.0], "elements": "Si O Si O O O O O O Si O O O O Si Si O Si O Si O O O O Si O Si Si O O Si O O Si Si Si O O O Si O Si O O O Si Si Si Si O O O O O O O O O O O Si Si O O Si O O Si O O O O O O O Hf Hf O O Hf O O O Hf O O Hf O Hf O O Hf O Hf O O Hf Hf O O Hf O O Hf O O O O Hf Hf Hf O O O O O Hf O Hf O O O O O O O O Hf Hf O O O Hf Hf Hf O O O O O O Hf Hf O O Rb O O Dy Dy O Dy O Rb O O O Dy Dy O O Dy", "tags": "000101000011010100011110011110011111011001010010000110010001110111100011112121111121212121212111112212112121222211122122222112111221221212221222111111111111111111", "positions_angstrom": [[9.522, 5.212, 6.252], [1.116, 10.161, 7.463], [8.882, 2.516, 6.246], [1.481, 9.967, 11.476], [2.77, 6.05, 5.42], [8.224, 3.035, 12.14], [8.828, 3.955, 5.468], [6.67, 3.954, 8.818], [2.35, 8.626, 5.538], [1.227, 9.735, 5.873], [0.572, 7.501, 12.281], [9.253, 5.444, 12.344], [7.623, 1.512, 5.978], [4.767, 8.222, 9.951], [9.323, 7.994, 6.192], [3.375, 4.437, 8.98], [2.025, 3.406, 5.157], [4.542, 7.228, 8.703], [2.175, 1.933, 7.208], [2.654, 0.466, 10.943], [8.325, 0.964, 10.507], [0.74, 1.858, 9.343], [2.362, 2.005, 11.346], [5.944, 7.46, 7.884], [6.15, 8.318, 6.504], [4.018, 0.061, 11.66], [9.529, 7.041, 11.917], [10.281, 8.04, 9.266], [2.819, 0.338, 9.334], [8.635, 5.38, 7.62], [1.447, 2.0, 5.751], [7.225, 9.093, 10.153], [6.114, 2.209, 10.78], [6.152, 8.094, 10.858], [9.294, 4.045, 11.519], [1.307, 2.896, 10.484], [1.71, 0.561, 5.03], [4.251, 3.124, 9.289], [5.685, 8.752, 12.316], [3.375, 7.465, 5.988], [9.518, 6.581, 5.41], [7.417, 1.695, 11.649], [7.717, 8.217, 6.084], [4.202, 5.771, 9.346], [3.365, 7.484, 7.614], [2.111, 4.739, 6.134], [1.631, 8.336, 11.386], [8.258, 4.146, 8.595], [6.875, 0.624, 7.145], [3.033, 4.495, 7.429], [9.944, 7.774, 7.698], [7.057, 0.893, 12.952], [0.26, 3.389, 11.59], [5.924, 9.937, 6.597], [8.842, 2.826, 7.843], [9.805, 9.539, 9.641], [4.935, 7.755, 5.533], [0.576, 4.932, 6.632], [10.242, 9.147, 5.504], [1.341, 7.932, 9.813], [8.313, 10.142, 9.587], [5.786, 2.669, 9.261], [5.98, 1.523, 8.137], [9.452, 7.072, 10.281], [4.147, 9.223, 12.587], [9.021, 4.321, 9.972], [6.543, 6.597, 11.191], [1.67, 0.915, 8.36], [10.326, 1.927, 5.874], [8.086, 10.448, 7.99], [2.025, 4.213, 9.864], [3.075, 8.079, 12.095], [10.78, 6.056, 18.151], [7.376, 8.947, 18.555], [1.83, 4.474, 23.856], [1.62, 10.073, 18.445], [8.836, 5.919, 22.326], [5.101, 8.607, 19.676], [3.44, 6.096, 18.149], [10.658, 7.37, 19.634], [8.897, 3.543, 19.458], [1.812, 0.889, 20.147], [7.079, 2.083, 21.85], [10.563, 2.319, 19.714], [1.824, 2.031, 23.793], [0.419, 3.566, 17.856], [3.579, 3.326, 23.432], [1.832, 6.076, 20.229], [7.08, 3.333, 23.436], [3.655, 0.605, 18.223], [5.334, 9.725, 23.852], [3.625, 2.146, 19.68], [10.577, 7.326, 21.835], [3.617, 7.271, 19.76], [8.891, 1.025, 20.158], [2.057, 8.51, 19.609], [10.752, 2.307, 16.201], [5.576, 10.173, 18.484], [7.084, 10.053, 22.039], [8.836, 9.731, 23.85], [7.239, 2.354, 19.705], [3.584, 4.797, 22.04], [2.004, 9.62, 16.633], [6.9, 7.398, 19.743], [10.58, 10.052, 22.029], [7.22, 3.857, 17.406], [3.578, 2.076, 21.844], [1.82, 3.407, 20.074], [5.334, 0.668, 22.33], [10.583, 8.58, 23.418], [1.831, 0.665, 22.318], [10.572, 2.08, 21.838], [9.526, 3.909, 15.76], [3.411, 3.423, 18.068], [8.786, 6.597, 20.058], [8.832, 2.038, 23.802], [5.334, 5.916, 22.329], [6.24, 7.541, 14.793], [3.585, 8.578, 23.422], [7.094, 7.331, 21.844], [3.587, 7.325, 21.84], [3.585, 10.049, 22.032], [5.328, 4.477, 23.86], [6.47, 6.512, 18.037], [5.331, 0.867, 20.229], [1.833, 7.283, 23.788], [6.998, 1.126, 18.142], [1.918, 4.757, 18.601], [9.071, 4.831, 17.44], [8.843, 7.287, 23.801], [7.082, 4.804, 22.047], [8.59, 6.468, 16.445], [8.831, 0.672, 22.324], [1.832, 5.911, 22.322], [7.064, 7.759, 16.53], [5.326, 2.034, 23.806], [10.759, 1.116, 17.992], [5.338, 7.284, 23.799], [8.833, 4.482, 23.857], [10.582, 4.798, 22.036], [5.314, 6.061, 20.234], [7.088, 8.581, 23.428], [10.579, 3.327, 23.428], [1.834, 9.725, 23.843], [6.514, 4.317, 14.232], [4.326, 2.911, 13.208], [9.114, 1.3, 15.846], [4.097, 9.679, 14.103], [6.993, 6.178, 13.33], [8.813, -0.066, 17.624], [8.114, 9.312, 15.888], [7.315, 2.758, 15.415], [5.44, 3.305, 19.745], [10.672, 8.004, 15.21], [1.959, 1.912, 15.359], [10.296, 9.011, 18.582], [5.616, 1.342, 15.351], [3.557, 0.458, 15.859], [6.439, 9.938, 14.481], [5.399, 9.391, 16.682], [8.543, 7.806, 12.875], [5.27, 4.705, 18.15]]}, "notes_on_the_results": {"known_limit": "Where our DFT code holds a lanthanide's 4f shell in the core, it uses pslibrary's PAW files with an added f projector. That projector was set by agreement with VASP, so a repeat in VASP isn't wholly independent. "}, "run_times": ["melt and quench of 2 cells with the learned potential PET-MAD, 64 runs (162 atoms): 2,013 to 7,165 s each on 4 vCPUs (AMD EPYC, Intel Xeon).", "r²SCAN relaxation in our DFT code, 127 runs (162 atoms): 134 to 1,082 s each on 16 vCPUs (AMD EPYC, Intel Xeon).", "HSE06 single point in our DFT code, 4 runs (162 atoms): 441 to 840 s each on 16 vCPUs (AMD EPYC, Intel Xeon)."]}